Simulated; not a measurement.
{"material": "Pm-3m AuZn(111) on Pmmn Cu₃Al(100)", "family": "joints between two conductors", "design": {"substrate": "Cu3Al", "film": "AuZn", "fit": 1}, "method": "One abrupt interface between two stoichiometric slabs in vacuum, at 0 K, with the film strained to the substrate. Indices are on the axes of each space group's standard setting. Each crystal was relaxed beforehand in r²SCAN+rVV10 in VASP. The learned potential PET-MAD ranked its faces and endings, and with D3 chose the arrangement, and but for magnetic metals and some other magnets set the film's thinning and inner displacements and each slab's far face, which DFT holds as they are. r²SCAN+rVV10 in our DFT code (PAW, 480 eV, dipole correction) relaxed up to 6 Å on each side of the interface, and the same atoms of each slab alone, for up to three pairs of endings. The values are those of the pair with the highest work of separation less the cost of its two cuts, which is the potential's less what the bare slabs gain in DFT.", "check_against_measurements": {"summary": "The works were compared with published values for 30 pairs. The 6 pairs of solid elements, whose values rest on estimated surface energies, were 0.27 J/m² off (root mean square), but the 24 of a metal on a carbide, nitride or boride, mostly measured as liquid drops and then raised by 28% (the median by which the solid metals' calculated surface energies exceed their liquids' measured surface tensions), were 1.3 J/m² too high on average, and their differences hardly beat predicting none (1.15 against 1.26 J/m²). The work functions of 41 faces, nearly all of elements, were 0.31 eV off, and 0.11 eV too low on average. Works between other compounds, and the distance, are unchecked. About a fifth of the library was added after this comparison: most of its magnets, ordered alloys and semimetals, every crystal of over 24 atoms, and those with Pr, Nd or a noble gas.", "properties": {"work of separation": {"bar": "missed, with an error in a change of 1.18 J/m², against a bar of 0.45 and 1.44 for predicting no change", "least_change_taken_as_resolved": "1.45 J/m²"}, "contact potential": {"bar": "missed, with an error in a change of 0.41 eV, against a bar of 0.30 and 0.82 for predicting no change", "least_change_taken_as_resolved": "0.45 eV"}}}, "warnings": ["Nothing tests how far the two crystals would react in time, or whether this interface could be grown. Other faces, endings or oxygen contents can give very different values."], "substrate": {"formula": "Cu3Al", "space_group": "Pmmn", "lattice_lengths_A": [4.175, 5.096, 4.498], "face": "(100)", "cells_in_the_ending": 1, "outer_planes_before_relaxing": "Cu₃Al, Cu₃Al at 2.1 Å", "on_the_relaxed_bare_face": "each element's outermost atom lies at a depth of 0.0 Å for Al and 0.1 Å for Cu", "bare_work_function_eV": 4.93}, "film": {"formula": "AuZn", "space_group": "Pm-3m", "lattice_lengths_A": [3.14, 3.14, 3.14], "face": "(111)", "cells_in_the_ending": 1, "outer_planes_before_relaxing": "Au, Zn at 0.9 Å, Au at 1.8 Å, Zn at 2.7 Å", "on_the_relaxed_bare_face": "each element's outermost atom lies at a depth of 0.0 Å for Au and 0.4 Å for Zn", "note": "The lattice lengths are the unstrained crystal's, and the bare levels the strained film's.", "bare_work_function_eV": 4.61}, "fit": "4 cells of AuZn(111) on 3 of Cu₃Al(100), with [10-1] along [001], in 68.8 Å² and 128 atoms; the film is strained by +1.3% and −0.6% in the plane and +0.1% along its normal", "values": {"work_of_separation_J_per_m2": 2.44, "shortest_distance_across_A": 2.56, "contact_potential_eV": -0.33}, "standard_errors": {"contact_potential_eV": 0.01, "shortest_distance_across_A": 0.07}, "definitions": {"work_of_separation_J_per_m2": "The energy to part the interface into two relaxed slabs, with the film still strained.", "shortest_distance_across_A": "The shortest distance between an atom of the substrate and one of the film.", "contact_potential_eV": "The film's work function less the substrate's, on the bare faces that join.", "standard_errors": "Rough allowances for tied endings, a field in a slab, charge in r²SCAN's bands or a semimetal's gap on the k-mesh. They aren't statistical, and leave out the method's own error."}, "search": ["the learned potential PET-MAD, with D3's dispersion, relaxed 32 placings of 2 pairs of endings, and has a work of separation of 2.74 J/m² for this one", "Cu₃Al ends, before relaxing and in one cell of its face, in Cu₃Al, Cu₃Al at 2.1 Å", "AuZn ends, before relaxing and in one cell of its face, in Au, Zn at 0.9 Å, Au at 1.8 Å, Zn at 2.7 Å"], "other_endings": ["in the same DFT with AuZn ending in Zn, Au at 0.9 Å, Zn at 1.8 Å, Au at 2.7 Å, which ranks 0.01 J/m² behind: contact potential −0.30 eV and work of separation 2.45 J/m², with a bare work function of 4.63 eV for AuZn and Zn–Cu nearest across (its joined cell's furthest atom, of Zn, moved 0.52 Å)", "another pair of endings ties with the first, in this ranking or in the potential's alone, so its values could have come first"], "bonding": "shortest distance across 2.56 Å (Au–Al, the film's atom first); contacts within 1.17 times their covalent radii and 0.7 Å of both atoms' shortest: Au–Al 4.4 per nm² at 2.56–2.58 Å, Au–Cu 13.1 per nm² at 2.58–2.63 Å, Zn–Cu 13.1 per nm² at 2.67–2.82 Å", "structure": {"cell_A": [[4.498, 0.0, 0.0], [0.0, 15.288, 0.0], [0.0, 0.0, 38.4]], "symbols": "Cu Cu Cu Al Cu Cu Cu Al Cu Cu Cu Al Cu Cu Cu Al Cu Cu Cu Al Cu Cu Cu Al Cu Cu Cu Al Cu Cu Cu Al Cu Cu Cu Al Cu Cu Cu Al Cu Cu Cu Al Cu Cu Cu Al Cu Cu Cu Al Cu Cu Cu Al Cu Cu Cu Al Cu Cu Cu Al Cu Cu Cu Al Cu Cu Cu Al Zn Au Zn Au Zn Au Zn Au Zn Au Zn Au Zn Au Zn Au Zn Au Zn Au Zn Au Zn Au Zn Au Zn Au Zn Au Zn Au Zn Au Zn Au Zn Au Zn Au Zn Au Zn Au Zn Au Zn Au Zn Au Zn Au Zn Au Zn Au", "substrate_atoms": 72, "positions_from_the_learned_potential_A": [[3.75, 15.29, 7.45], [1.5, 3.82, 7.45], [1.51, 1.27, 7.45], [3.76, 2.55, 7.35], [0.72, 2.55, 9.52], [2.98, 3.81, 9.52], [2.98, 1.28, 9.52], [0.73, 15.29, 9.51], [3.75, 15.29, 11.59], [1.5, 3.82, 11.59], [1.5, 1.27, 11.59], [3.74, 2.55, 11.59], [0.74, 2.55, 13.66], [2.97, 3.82, 13.67], [2.98, 1.27, 13.66], [0.73, 0.0, 13.66], [3.74, 0.0, 15.75], [1.51, 3.82, 15.76], [1.51, 1.27, 15.73], [3.75, 2.55, 15.73], [0.77, 2.53, 17.8], [2.99, 3.85, 17.82], [2.95, 1.26, 17.82], [0.71, 0.02, 17.8], [3.75, 5.09, 7.45], [1.5, 8.92, 7.45], [1.51, 6.37, 7.45], [3.76, 7.64, 7.35], [0.72, 7.64, 9.52], [2.98, 8.91, 9.52], [2.98, 6.38, 9.52], [0.73, 5.1, 9.51], [3.75, 5.1, 11.59], [1.5, 8.92, 11.59], [1.5, 6.37, 11.59], [3.74, 7.64, 11.59], [0.73, 7.64, 13.66], [2.98, 8.91, 13.66], [2.98, 6.37, 13.66], [0.74, 5.09, 13.67], [3.75, 5.1, 15.73], [1.5, 8.91, 15.72], [1.51, 6.36, 15.73], [3.74, 7.64, 15.76], [0.73, 7.69, 17.8], [2.94, 8.92, 17.81], [3.02, 6.37, 17.85], [0.72, 5.07, 17.79], [3.75, 10.19, 7.45], [1.5, 14.01, 7.45], [1.51, 11.46, 7.45], [3.76, 12.74, 7.35], [0.72, 12.74, 9.52], [2.98, 14.0, 9.52], [2.98, 11.48, 9.52], [0.73, 10.19, 9.51], [3.75, 10.19, 11.59], [1.5, 14.02, 11.59], [1.5, 11.46, 11.59], [3.74, 12.74, 11.59], [0.74, 12.74, 13.65], [2.98, 14.02, 13.66], [2.97, 11.47, 13.66], [0.74, 10.2, 13.66], [3.74, 10.19, 15.71], [1.5, 14.02, 15.71], [1.5, 11.48, 15.74], [3.75, 12.74, 15.72], [0.71, 12.73, 17.8], [3.0, 14.0, 17.77], [2.96, 11.5, 17.81], [0.76, 10.2, 17.76], [1.57, 10.02, 31.05], [3.82, 11.22, 30.74], [3.81, 8.67, 30.05], [1.54, 9.15, 28.47], [3.78, 10.41, 27.8], [3.78, 7.82, 26.9], [1.53, 9.08, 25.91], [3.78, 10.36, 25.01], [3.8, 7.78, 24.15], [1.58, 9.02, 23.12], [3.84, 10.28, 22.43], [3.73, 7.67, 21.4], [1.62, 8.9, 20.13], [3.88, 10.18, 19.9], [3.82, 6.2, 31.05], [1.57, 7.4, 30.74], [1.56, 4.85, 30.05], [3.78, 5.33, 28.47], [1.53, 6.59, 27.8], [1.53, 4.0, 26.9], [3.78, 5.26, 25.91], [1.53, 6.53, 25.01], [1.52, 3.95, 24.16], [3.75, 5.19, 23.14], [1.5, 6.45, 22.44], [1.49, 3.84, 21.44], [3.62, 5.11, 20.21], [1.37, 6.33, 19.91], [1.57, 2.37, 31.05], [3.82, 3.58, 30.74], [3.81, 1.03, 30.05], [1.54, 1.51, 28.47], [3.78, 2.76, 27.8], [3.78, 0.18, 26.9], [1.53, 1.44, 25.91], [3.78, 2.71, 25.01], [3.76, 0.13, 24.15], [1.49, 1.36, 23.13], [3.73, 2.6, 22.44], [3.76, 15.29, 21.4], [1.55, 1.36, 20.19], [3.79, 2.56, 19.93], [3.82, 13.84, 31.05], [1.57, 15.04, 30.74], [1.56, 12.49, 30.05], [3.78, 12.98, 28.47], [1.53, 14.23, 27.8], [1.53, 11.65, 26.9], [3.78, 12.9, 25.91], [1.53, 14.18, 25.01], [1.52, 11.6, 24.13], [3.75, 12.83, 23.14], [1.5, 14.06, 22.43], [1.59, 11.51, 21.35], [3.77, 12.77, 20.0], [1.51, 14.08, 19.9]], "relaxed_positions_A": [[3.75, 15.29, 7.45], [1.5, 3.82, 7.45], [1.51, 1.27, 7.45], [3.76, 2.55, 7.35], [0.72, 2.55, 9.52], [2.98, 3.81, 9.52], [2.98, 1.28, 9.52], [0.73, 15.29, 9.51], [3.75, 15.29, 11.59], [1.5, 3.82, 11.59], [1.5, 1.27, 11.59], [3.74, 2.55, 11.59], [0.76, 2.55, 13.67], [2.98, 3.82, 13.67], [2.99, 1.28, 13.67], [0.73, 0.0, 13.67], [3.73, 0.0, 15.77], [1.51, 3.83, 15.78], [1.51, 1.27, 15.74], [3.75, 2.55, 15.75], [0.78, 2.54, 17.82], [2.99, 3.84, 17.85], [2.96, 1.27, 17.84], [0.72, 0.03, 17.83], [3.75, 5.09, 7.45], [1.5, 8.92, 7.45], [1.51, 6.37, 7.45], [3.76, 7.64, 7.35], [0.72, 7.64, 9.52], [2.98, 8.91, 9.52], [2.98, 6.38, 9.52], [0.73, 5.1, 9.51], [3.75, 5.1, 11.59], [1.5, 8.92, 11.59], [1.5, 6.37, 11.59], [3.74, 7.64, 11.59], [0.75, 7.64, 13.67], [2.98, 8.91, 13.68], [2.98, 6.38, 13.68], [0.74, 5.09, 13.68], [3.73, 5.11, 15.75], [1.49, 8.92, 15.74], [1.5, 6.37, 15.76], [3.74, 7.64, 15.78], [0.74, 7.69, 17.83], [2.95, 8.9, 17.85], [3.01, 6.37, 17.87], [0.72, 5.07, 17.82], [3.75, 10.19, 7.45], [1.5, 14.01, 7.45], [1.51, 11.46, 7.45], [3.76, 12.74, 7.35], [0.72, 12.74, 9.52], [2.98, 14.0, 9.52], [2.98, 11.48, 9.52], [0.73, 10.19, 9.51], [3.75, 10.19, 11.59], [1.5, 14.02, 11.59], [1.5, 11.46, 11.59], [3.74, 12.74, 11.59], [0.76, 12.74, 13.67], [2.99, 14.02, 13.67], [2.97, 11.47, 13.67], [0.74, 10.2, 13.68], [3.72, 10.19, 15.74], [1.5, 14.02, 15.74], [1.5, 11.47, 15.77], [3.75, 12.74, 15.74], [0.72, 12.73, 17.82], [3.01, 14.01, 17.81], [2.98, 11.5, 17.85], [0.77, 10.2, 17.8], [1.56, 9.96, 31.08], [3.81, 11.16, 30.77], [3.8, 8.61, 30.09], [1.52, 9.09, 28.51], [3.77, 10.35, 27.83], [3.77, 7.76, 26.93], [1.52, 9.02, 25.95], [3.77, 10.3, 25.04], [3.8, 7.75, 24.2], [1.59, 9.02, 23.15], [3.85, 10.28, 22.47], [3.74, 7.67, 21.46], [1.61, 8.9, 20.22], [3.87, 10.18, 19.94], [3.8, 6.14, 31.08], [1.56, 7.34, 30.77], [1.55, 4.79, 30.09], [3.77, 5.27, 28.51], [1.52, 6.53, 27.83], [1.52, 3.94, 26.93], [3.77, 5.2, 25.95], [1.52, 6.47, 25.04], [1.51, 3.92, 24.2], [3.75, 5.19, 23.18], [1.5, 6.45, 22.47], [1.5, 3.85, 21.47], [3.64, 5.11, 20.26], [1.4, 6.35, 19.93], [1.56, 2.31, 31.08], [3.81, 3.52, 30.77], [3.8, 0.97, 30.09], [1.52, 1.45, 28.51], [3.77, 2.7, 27.83], [3.77, 0.12, 26.93], [1.52, 1.38, 25.95], [3.77, 2.65, 25.04], [3.76, 0.1, 24.2], [1.51, 1.36, 23.16], [3.75, 2.62, 22.48], [3.75, 15.3, 21.46], [1.57, 1.34, 20.24], [3.82, 2.55, 19.95], [3.8, 13.78, 31.08], [1.56, 14.98, 30.77], [1.55, 12.43, 30.09], [3.77, 12.92, 28.51], [1.52, 14.17, 27.83], [1.52, 11.59, 26.93], [3.77, 12.84, 25.95], [1.52, 14.12, 25.04], [1.5, 11.56, 24.18], [3.74, 12.84, 23.17], [1.49, 14.07, 22.47], [1.6, 11.5, 21.42], [3.75, 12.76, 20.07], [1.5, 14.05, 19.94]], "largest_force_eV_per_A": 0.009}, "run_times": ["structure search with the learned potential PET-MAD and D3 (128 atoms): 263 s on 16 vCPUs (AMD EPYC).", "r²SCAN+rVV10 relaxation of a slab in our DFT code, 5 runs (56 to 128 atoms): 99 to 504 s each on 16 vCPUs (AMD EPYC, Intel Xeon).", "r²SCAN+rVV10 single point of a slab in our DFT code, 5 runs (56 to 128 atoms): 73 to 353 s each on 16 vCPUs (AMD EPYC, Intel Xeon)."]}